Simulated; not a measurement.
{"what": "The passage of one Nb atom through monolayer 1H-MoTe₂ with no defect.", "series": ["Metals through monolayer 1H-MoTe₂ with no defect (the metal changes)", "Nb through openings in monolayer 1H-MoTe₂ (the opening changes)", "Nb through sheets with no defect (the sheet changes)"], "method": "Plane-wave PAW DFT in our DFT code, with a smooth cutoff about 450 eV, Gaussian smearing of 0.01 eV, a dipole correction and a search for lower electronic states at each minimum and top. Structures, and every value that names no other method, are from r²SCAN+rVV10 on Γ alone, at its own lattice constant. The values of HSE06+rVV10, rev-vdW-DF2, RPBE are single points at those structures, and not their own minima or saddles. HSE06's rVV10 has our DFT code's own fitted damping. RPBE has no dispersion. Each value under energies includes the change that r²SCAN+rVV10 gave on a Γ-centred 3×3 k-mesh. The periodic cell is neutral, with one guest, and the sheet free-standing, with no substrate, metal film or field. Energies are static, with no zero-point or thermal terms, and with collinear spin and no spin–orbit coupling.", "search": "The learned potential PET-MAD-S 1.6 proposed the structures: it dropped the atom on up to ten spots of each face (or of one, where they're alike) and put it at 16 random places in the sheet, all within 2.6 Å of the cell's middle, and relaxed 14 ways through, of which 1 had its minima relaxed in DFT. The minima and tops given here were then relaxed in r²SCAN+rVV10, with every atom free and the cell fixed, the tops by a climbing elastic band. The atom was also dropped on any of the usual sites that those lacked in r²SCAN+rVV10 itself. The path is the lowest over all those hops, which may be joined through copies by symmetry. Hops that looked far lower than the highest weren't climbed. No search was made for a path on which one of the sheet's atoms goes on in the guest's place, so a lower route may exist. The landings and the path were chosen on the coarser k-mesh. In choosing the deepest minimum, one more within 0.15 eV of the lowest was also compared on the finer one.", "lab_check": "The barriers are unchecked, as we found no measured one for a metal's passage through a known opening. Against related measurements, mostly on supported sheets or bulk crystals, r²SCAN+rVV10 missed two of our marks. Taking a top under the free atom's energy plus 0.3 eV as passable, it gave 4 of 5 reported outcomes (3 of them inferred with DFT's help), but not the only one that was blocked, Au at bilayer silica. For K on graphene it gave a binding 46% (0.46 eV) stronger, and a height just over 7% lower, than those on graphite, against marks of 25% and 7%. It met our marks on 6 bond lengths in graphene's holes (1.2% off on average; 4 are EXAFS fits of N-doped carbon powders) and on adatoms' sites and magnetism (5 of 6 right, but not Co's site).", "known_errors": "The search can miss a lower path or minimum. A second one, with other random starts and twice the effort, moved 5 of 58 random cases' barriers by over 0.1 eV: one down by 0.4 eV (53%), and four up by 8 to 14%. Another learned potential led DFT to a barrier over 0.1 eV lower in 2 of 27 (by 4 to 5%), and to such a deeper minimum in 1 of 28 (by 7% of its binding). Cells about twice as large moved 10 barriers by 0.05 eV on average (1.5% of their mean, but 45% of the smallest), and their binding energies by up to 7%, though the cases that depend most on the k-mesh weren't among them. In 4 cases VASP, on the same structures, differed by up to 0.02 eV in the barrier (at most 8%) and up to 0.13 eV in the binding energy (29% of that one).", "definitions": "A minimum counts if the guest has pulled none of the sheet's atoms from its place, or else only where no other was found. A landing is the lowest such one that an atom dropped from that side relaxed into, which can lie within the sheet, or at which the proposed paths stopped at over 2.3 Å from the middle on that side, if the way from there has the same top. A barrier is the path's top over that landing, so it leaves out the energy to get away again afterwards. The binding energy is the free atom's and the empty sheet's, less that of the deepest minimum that counts, which needn't lie on the path. A height is over the sheet's middle plane, as that lies about the atom. The solid metal is bcc Nb.", "doubts": ["Some of these results are doubtful; see the notes after them."], "empty_sheet": {"cell": "Mo21Te42", "unstrained_lattice_constant_A": 3.54, "faces_are_alike": true, "widest_straight_channel_radius_to_the_nuclei_A": 2.04, "cell_moment_muB": {"r²SCAN+rVV10": 0.0, "HSE06+rVV10": 0.0, "rev-vdW-DF2": 0.0, "RPBE": 0.0}, "highest_filled_and_lowest_empty_level_from_the_upper_vacuum_eV": {"r²SCAN+rVV10": [-5.07, -3.9], "HSE06+rVV10": [-5.31, -3.77]}}, "free_atom_moment_muB": {"r²SCAN+rVV10": 5.0, "HSE06+rVV10": 5.0, "rev-vdW-DF2": 5.0, "RPBE": 5.0}, "outcome": "A trap lies on the path, out of which the atom has to climb about 3.9 eV in r²SCAN+rVV10, more than the barrier from above. In r²SCAN+rVV10 the cell's moment is 5 μB at the upper landing and 1 at the top, so the barrier assumes that the spin changes freely on the way. In its deepest minimum the guest has taken the site of one Mo, which it has pushed 2.0 Å away. That minimum still counts, as that atom keeps at least half of its bonds.", "energies": {"barrier_from_above_eV": {"r²SCAN+rVV10": 0.78, "HSE06+rVV10": 0.72, "rev-vdW-DF2": 0.38, "RPBE": 0.66}, "binding_energy_eV": {"r²SCAN+rVV10": 5.23, "HSE06+rVV10": 5.92, "rev-vdW-DF2": 5.65, "RPBE": 4.53}, "top_over_the_free_atom_eV": {"r²SCAN+rVV10": -1.38, "HSE06+rVV10": -1.59, "rev-vdW-DF2": -2.01, "RPBE": -1.03}, "top_over_the_deepest_minimum_eV": {"r²SCAN+rVV10": 3.84, "HSE06+rVV10": 4.33, "rev-vdW-DF2": 3.63, "RPBE": 3.49}, "deepest_minimum_over_the_solid_metal_eV": {"r²SCAN+rVV10": 1.54}, "top_over_the_solid_metal_eV": {"r²SCAN+rVV10": 5.38}}, "agreement": {"barrier_from_above": "The 4 functionals span 0.40 eV (51% of r²SCAN+rVV10's value), and agree on the sign.", "binding_energy": "The 4 functionals span 1.39 eV (27% of r²SCAN+rVV10's value), and agree on the sign.", "top_over_the_free_atom": "The 4 functionals span 0.98 eV (71% of r²SCAN+rVV10's value), and agree on the sign."}, "landing_from_above": {"height_A": 3.26, "nearest_neighbours_A": {"Te": [2.69, 2.69, 2.69], "Mo": [3.22]}, "guest_hirshfeld_moment_muB": 2.94, "guest_bader_charge_e": 0.7, "largest_move_of_a_sheet_atom_A": 0.19, "cell_moment_muB": {"r²SCAN+rVV10": 5.0, "HSE06+rVV10": 5.0, "rev-vdW-DF2": 5.0, "RPBE": 5.0}, "highest_filled_and_lowest_empty_level_from_the_upper_vacuum_eV": {"r²SCAN+rVV10": [-4.08, -3.59], "HSE06+rVV10": [-4.25, -3.49]}}, "deepest_minimum": {"height_A": -0.0, "nearest_neighbours_A": {"Mo": [2.53, 3.16, 3.18], "Te": [2.67, 2.68, 2.97, 2.97, 2.97, 2.97]}, "guest_hirshfeld_moment_muB": 0.02, "guest_bader_charge_e": 1.11, "sheet_bonds_opened": ["Mo–Te from 2.72 to 4.75 Å", "Mo–Te from 2.72 to 4.76 Å"], "sheet_bonds_made": ["Mo–Mo from 3.54 to 2.51 Å", "Mo–Mo from 3.54 to 2.51 Å", "Mo–Te from 4.46 to 2.73 Å", "Mo–Te from 4.46 to 2.73 Å"], "largest_move_of_a_sheet_atom_A": 2.02, "cell_moment_muB": {"r²SCAN+rVV10": 1.0, "HSE06+rVV10": 1.0, "rev-vdW-DF2": 1.0, "RPBE": 1.0}, "highest_filled_and_lowest_empty_level_from_the_upper_vacuum_eV": {"r²SCAN+rVV10": [-4.29, -3.99], "HSE06+rVV10": [-4.62, -3.85]}}, "top_of_the_path": {"height_A": 2.41, "nearest_neighbours_A": {"Mo": [2.58], "Te": [2.58, 2.63, 2.64]}, "guest_hirshfeld_moment_muB": 0.76, "guest_bader_charge_e": 0.85, "sheet_bonds_opened": ["Mo–Te from 2.72 to 3.88 Å"], "largest_move_of_a_sheet_atom_A": 0.73, "cell_moment_muB": {"r²SCAN+rVV10": 1.0, "HSE06+rVV10": 3.0, "rev-vdW-DF2": 1.0, "RPBE": 1.0}, "about_the_moments": "On the finer k-mesh r²SCAN+rVV10 gives the cell 3.0 μB, so these moments, and the splitting of any levels, come partly from the coarser one.", "highest_filled_and_lowest_empty_level_from_the_upper_vacuum_eV": {"r²SCAN+rVV10": [-4.37, -4.04], "HSE06+rVV10": [-4.76, -4.02]}, "energy_of_bending_the_sheet_alone_eV": 3.21}, "path": {"about": "From above to below, in r²SCAN+rVV10, without the finer mesh. Energies count from the landing from above, and the images' include the smearing's entropy.", "steps": [{"minimum_eV": 0.0, "height_A": 3.26, "nearest_neighbours_A": {"Te": [2.69, 2.69, 2.69], "Mo": [3.22]}}, {"hop": "climbed", "top_eV": 0.77, "images_height_A": [3.26, 2.92, 2.41, 1.7, 0.99, 0.44, 0.04, 0.01, 0.0], "images_eV": [0.0, 0.52, 0.77, 0.26, -1.2, -2.33, -3.16, -2.73, -3.16], "images_cell_moment_muB": [5.0, 3.0, 1.0, 1.0, 1.0, 1.0, 1.0, 1.0, 1.0], "its_dips_relaxed": [{"minimum_eV": -3.17, "height_A": -0.0, "nearest_neighbours_A": {"Mo": [2.53, 3.16, 3.18], "Te": [2.67, 2.68, 2.97, 2.97, 2.97, 2.97]}}]}, {"minimum_eV": -3.16, "height_A": 0.0, "nearest_neighbours_A": {"Mo": [2.65, 2.68, 2.88], "Te": [2.73, 2.73, 2.82, 2.82, 2.94, 2.94]}}, {"hop": "a copy of another by symmetry", "top_eV": 0.77, "images_height_A": [-0.0, -0.01, -0.04, -0.44, -0.99, -1.7, -2.41, -2.92, -3.26], "images_eV": [-3.16, -2.73, -3.16, -2.33, -1.2, 0.26, 0.77, 0.52, 0.0], "images_cell_moment_muB": [1.0, 1.0, 1.0, 1.0, 1.0, 1.0, 1.0, 3.0, 5.0], "its_dips_relaxed": [{"minimum_eV": -3.17, "height_A": 0.0, "nearest_neighbours_A": {"Mo": [2.53, 3.16, 3.18], "Te": [2.67, 2.68, 2.97, 2.97, 2.97, 2.97]}}]}, {"minimum_eV": 0.0, "height_A": -3.26, "nearest_neighbours_A": {"Te": [2.69, 2.69, 2.69], "Mo": [3.22]}}]}, "structures": {"about": "Cartesian positions in Å, from r²SCAN+rVV10, of the guest and of 24 of the sheet's atoms about its way.", "cell": [[15.928, 3.065, 0.0], [-10.619, 12.261, 0.0], [0.0, 0.0, 18.0]], "empty": ["Mo 0.00 2.04 0.00", "Te 1.77 1.02 1.80", "Te 1.77 1.02 -1.80", "Te 0.00 4.09 1.80", "Te 0.00 4.09 -1.80", "Mo 5.31 -1.02 0.00", "Mo 3.54 2.04 0.00", "Te 5.31 1.02 1.80", "Te 5.31 1.02 -1.80", "Te -3.54 -2.04 1.80", "Te -3.54 -2.04 -1.80", "Mo 0.00 -4.09 0.00", "Te 1.77 -5.11 1.80", "Te 1.77 -5.11 -1.80", "Mo -1.77 -1.02 0.00", "Te 0.00 -2.04 1.80", "Te 0.00 -2.04 -1.80", "Mo -3.54 2.04 0.00", "Te -1.77 1.02 1.80", "Te -1.77 1.02 -1.80", "Mo 3.54 -4.09 0.00", "Mo 1.77 -1.02 0.00", "Te 3.54 -2.04 1.80", "Te 3.54 -2.04 -1.80"], "landing_from_above": ["Nb 1.77 -1.02 3.38", "Mo -0.06 2.07 0.01", "Te 1.77 1.20 1.87", "Te 1.77 0.98 -1.69", "Te -0.02 4.13 1.79", "Te -0.01 4.08 -1.81", "Mo 5.36 -0.99 0.01", "Mo 3.59 2.07 0.01", "Te 5.34 1.04 1.82", "Te 5.31 1.02 -1.81", "Te -3.59 -2.05 1.79", "Te -3.53 -2.04 -1.81", "Mo 0.01 -4.15 0.01", "Te 1.77 -5.14 1.82", "Te 1.77 -5.11 -1.81", "Mo -1.82 -0.99 0.01", "Te -0.15 -2.13 1.87", "Te 0.03 -2.02 -1.69", "Mo -3.54 2.04 -0.01", "Te -1.80 1.04 1.82", "Te -1.77 1.02 -1.81", "Mo 3.54 -4.15 0.01", "Mo 1.77 -1.02 0.16", "Te 3.70 -2.13 1.87", "Te 3.51 -2.02 -1.69"], "deepest_minimum": ["Nb 1.33 -1.28 0.00", "Mo -0.11 2.07 0.00", "Te 1.71 1.08 1.76", "Te 1.71 1.08 -1.76", "Te -0.03 4.08 1.81", "Te -0.03 4.08 -1.81", "Mo 5.70 -1.25 0.00", "Mo 3.53 2.50 0.00", "Te 5.31 1.03 1.79", "Te 5.31 1.03 -1.78", "Te -3.63 -2.07 1.80", "Te -3.63 -2.07 -1.80", "Mo -0.08 -4.11 0.00", "Te 1.72 -5.11 1.79", "Te 1.72 -5.11 -1.80", "Mo -1.84 -1.09 0.00", "Te -0.22 -2.17 1.98", "Te -0.23 -2.17 -1.99", "Mo -3.60 1.99 0.00", "Te -1.84 0.97 1.79", "Te -1.84 0.97 -1.79", "Mo 3.53 -4.19 0.00", "Mo 3.52 -0.01 0.00", "Te 3.57 -2.12 1.76", "Te 3.57 -2.12 -1.77"], "top_of_the_path": ["Nb 1.68 -1.15 2.62", "Mo -0.10 2.11 0.03", "Te 1.72 1.39 1.93", "Te 1.72 1.10 -1.76", "Te -0.04 4.20 1.77", "Te -0.02 4.09 -1.82", "Mo 5.41 -1.15 -0.03", "Mo 3.47 2.19 -0.01", "Te 5.27 1.00 1.69", "Te 5.23 0.99 -1.77", "Te -3.75 -2.06 1.82", "Te -3.52 -2.04 -1.79", "Mo -0.03 -4.20 0.15", "Te 1.81 -5.17 1.88", "Te 1.74 -5.06 -1.73", "Mo -1.93 -0.99 0.12", "Te -0.57 -2.31 2.15", "Te 0.23 -1.90 -1.28", "Mo -3.55 2.04 -0.02", "Te -1.84 1.07 1.86", "Te -1.78 0.97 -1.77", "Mo 3.59 -4.18 0.05", "Mo 2.35 -0.71 0.17", "Te 3.96 -2.28 1.96", "Te 3.61 -2.14 -1.77"]}, "notes_on_the_results": {"doubts": ["The top is a crossing of two electronic states, and not a smooth saddle. Other functionals would put that crossing elsewhere, so their single points there are probably too low."]}, "run_times": ["relaxation with r²SCAN+rVV10 in our DFT code (3 atoms): 9 s on 8 vCPUs (AMD EPYC).", "starting structures, relaxed by the learned potential PET-MAD-S 1.6 (63 atoms): 33 s on 4 vCPUs (AMD EPYC).", "r²SCAN+rVV10 relaxations in our DFT code, with searches for lower electronic states, 9 runs (63 to 64 atoms): 117 to 762 s each on 16 vCPUs (AMD EPYC).", "a search for resting places and paths, by the learned potential PET-MAD-S 1.6 (64 atoms): 2,067 s on 8 vCPUs (Intel Xeon).", "r²SCAN+rVV10 climbing elastic band in our DFT code, with a search for lower electronic states at its top (64 atoms): 1,932 s on 16 vCPUs (AMD EPYC).", "single points in our DFT code, with searches for lower electronic states, by r²SCAN+rVV10, rev-vdW-DF2, RPBE, 6 runs (1 to 64 atoms): 61 to 1,197 s each on 16 vCPUs (AMD EPYC, AMD EPYC 9755, Intel Xeon).", "HSE06+rVV10 single point in our DFT code, started from r²SCAN+rVV10's, with searches for lower electronic states, 3 runs (64 atoms): 2,317 to 4,559 s each on 16 vCPUs (AMD EPYC, AMD EPYC 9755, AMD EPYC 9R45).", "single points in our DFT code, with searches for lower electronic states, by r²SCAN+rVV10 (63 atoms): 580 s on 16 vCPUs (Intel Xeon).", "HSE06+rVV10 single point in our DFT code, started from r²SCAN+rVV10's, with searches for lower electronic states, 2 runs (1 to 63 atoms): 25 to 39 s each on one H200.", "r²SCAN+rVV10 relaxation of the solid metal in our DFT code (1 atoms): 9 s on 8 vCPUs (AMD EPYC)."]}